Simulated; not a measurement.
{"material": "W on 6H-SiC(000-1)", "family": "contacts to silicon carbide", "design": {"semiconductor": "6H-SiC", "face": "(000-1)", "contact": "W"}, "name": "W on 6H-SiC(000-1)", "semiconductor": "6H-SiC", "semiconductor_face": "(000-1)", "contact": "W", "contact_structure": "bcc", "contact_space_group": "Im-3m", "spin": "none, so any magnetic order is left out", "terminating_element": null, "segregated_element": null, "method": "Periodic cells of alternating semiconductor and contact, each with two interfaces and its own orientation of the contact, which takes the strain. The learned potential PET-MAD chose each cell's endings and arrangement. Our DFT code then relaxed all but the semiconductor's middle in r²SCAN (PAW, 480 eV). A barrier joins r²SCAN's Fermi level to the bulk's HSE06 band edges through the electrostatic potential in that middle, with spin–orbit coupling in the valence edge. It is the named face's, and the interface energy is the mean of that face's and the opposite one's. The interface energy is against the bulk semiconductor and the strained contact, whose strain energy is the learned potential's, at the chemical potentials given, which are in the middle of any range that is left free, and against the pure element for any added atoms. That with no reservoir has each cell at the potentials that favour it least, of those that the two crystals allow. A relaxation has settled once its forces are under 0.12 eV/Å and the next step promises under 0.03 eV, or once they are under 0.35 eV/Å and two steps have gained under 0.03 eV.", "check_against_measurements": {"summary": "This method failed its comparison with measurements on such contacts. Against 8 published barriers of cleanly laid or reacted contacts on bare 6H-SiC, it was 0.39 eV off (root mean square), and 0.18 eV too high on average. Seven more, on oxygen-covered 3C-SiC, were 0.71 eV too low. Over all 15, the difference between two contacts was 0.51 eV off, which is worse than the 0.41 eV of predicting none, and had the right sign in only 12 of 23 pairs that differ by 0.2 eV or more. Most compounds, and interface energies, are unchecked. The calculated gaps are 0.11 to 0.14 eV under the measured ones in Hara's thesis (Kyoto University). So these values are this method's, and aren't known to be a real contact's.", "properties": {}}, "notes": ["on this polar face the barrier is rough, as the potential's slope in the semiconductor's middle is followed in a straight line to the face", "every interface is clean and at 0 K; the search lets the outer 3 to 4 Å of each crystal mix, which for a reactive metal can take up most or all of the contact, as that may be only 11 Å thick", "the search is short and can miss the lowest arrangement, and the barriers have no image lowering or band bending", "the k-mesh is shifted to leave out the zone's centre, so states at a band's very edge aren't sampled; a negative barrier means that the Fermi level lies in the band, and its size is rough", "VASP supplied the band edges' small steps from the k-mesh to the true extrema, and the spin–orbit shift", "the search could add or remove outer atoms, so the element that meets the contact needn't be the one that usually ends this face"], "electron_barrier_eV": 1.1, "hole_barrier_eV": 1.81, "hse06_band_gap_eV": 2.91, "interface_energy_J_per_m2": 2.47, "interface_energy_with_no_reservoir_J_per_m2": 2.92, "values_are": "means over the cells", "cells_without_a_result": 0, "barrier_standard_error_eV": 0.43, "barrier_standard_error_is": "from these cells' scatter", "chemical_potentials_against_the_elements_eV": {"Si": -0.36, "C": -0.36, "W": 0.0}, "cells": [{"contact_face": "(110)", "contact_strains_percent": [4.0, -2.9], "area_angstrom2": 57.4, "formula": "C56Si65W46", "electron_barrier_eV": 0.25, "hole_barrier_eV": 2.66, "interface_energy_J_per_m2": 2.22, "rough_electron_barrier_at_the_opposite_face_eV": 0.8, "k_mesh": [6, 4, 1], "largest_force_eV_per_angstrom": 0.18, "relaxation_settled": true, "thickest_mixed_layer_angstrom": 0.5, "contact_atoms": 46, "contact_atoms_over_3.6_angstrom_from_the_semiconductors": 27, "structure_from_the_learned_potential": {"lattice_angstrom": [[4.615, 2.664, 0.0], [-7.692, 7.993, 0.0], [2.063, -0.162, 35.173]], "species": ["W", "W", "W", "W", "W", "W", "W", "W", "Si", "Si", "W", "W", "W", "W", "W", "W", "Si", "Si", "Si", "Si", "Si", "Si", "Si", "C", "C", "C", "C", "C", "C", "C", "Si", "Si", "Si", "Si", "Si", "Si", "Si", "C", "C", "C", "C", "C", "C", "C", "Si", "Si", "Si", "Si", "Si", "Si", "Si", "C", "C", "C", "C", "C", "C", "C", "Si", "Si", "Si", "Si", "Si", "Si", "Si", "C", "C", "C", "C", "C", "C", "C", "Si", "Si", "Si", "Si", "Si", "Si", "Si", "C", "C", "C", "C", "C", "C", "C", "Si", "Si", "Si", "Si", "Si", "Si", "Si", "C", "C", "C", "C", "C", "C", "C", "Si", "Si", "Si", "Si", "Si", "Si", "Si", "C", "C", "C", "C", "C", "C", "C", "Si", "Si", "Si", "Si", "Si", "Si", "Si", "C", "C", "C", "C", "C", "C", "C", "Si", "Si", "Si", "Si", "Si", "Si", "Si", "W", "W", "W", "W", "W", "W", "W", "W", "W", "W", "W", "W", "W", "W", "W", "W", "W", "W", "W", "W", "W", "W", "W", "W", "W", "W", "W", "W", "W", "W", "W", "W"], "cartesian_positions_angstrom": [[0.71, 2.295, -14.733], [1.981, 4.582, -14.696], [4.064, 2.669, -14.657], [-1.275, 4.249, -14.617], [-4.995, 8.335, -14.553], [0.096, 6.593, -14.546], [-1.737, 8.652, -14.513], [-3.127, 6.288, -14.5], [-0.997, 2.058, -12.839], [2.408, 2.543, -12.822], [0.288, 4.156, -12.472], [-6.574, 8.471, -12.397], [-2.911, 3.831, -12.408], [-1.522, 6.372, -12.356], [-4.714, 6.188, -12.344], [-3.341, 8.742, -12.348], [-0.013, 1.767, -10.397], [3.057, 1.777, -10.377], [-1.49, 4.486, -10.382], [1.618, 4.488, -10.382], [0.021, 7.1, -10.366], [-3.102, 7.072, -10.356], [-6.192, 7.04, -10.336], [0.041, 3.565, -9.828], [-6.168, 8.859, -9.795], [-3.033, 3.586, -9.762], [-1.527, 6.233, -9.756], [-3.114, 8.844, -9.745], [3.091, 3.552, -9.759], [-4.628, 6.193, -9.744], [0.015, 3.562, -7.888], [3.081, 3.552, -7.863], [-6.167, 8.871, -7.868], [-3.061, 3.573, -7.861], [-1.535, 6.229, -7.854], [-3.096, 8.87, -7.844], [-4.623, 6.216, -7.844], [0.011, 5.336, -7.273], [1.536, 2.66, -7.271], [-1.527, 2.673, -7.272], [-4.63, 7.99, -7.249], [-3.082, 10.65, -7.256], [-3.073, 5.341, -7.252], [-1.544, 7.996, -7.247], [-4.62, 7.993, -5.34], [-3.074, 5.331, -5.343], [-1.539, 7.994, -5.34], [-1.532, 2.669, -5.354], [0.004, 5.33, -5.352], [-0.001, -0.001, -5.346], [1.539, 2.665, -5.352], [1.535, 0.889, -4.727], [-4.614, 6.216, -4.725], [-3.079, 8.881, -4.726], [-3.073, 3.552, -4.731], [-1.535, 6.217, -4.728], [3.077, 3.555, -4.732], [0.003, 3.554, -4.731], [1.538, 0.888, -2.831], [-4.615, 6.217, -2.831], [-3.077, 8.882, -2.831], [-3.077, 3.553, -2.831], [-1.538, 6.217, -2.831], [3.077, 3.553, -2.831], [0.0, 3.553, -2.831], [0.0, 1.776, -2.204], [-6.153, 7.105, -2.204], [-4.615, 9.77, -2.204], [0.0, 7.105, -2.204], [-3.077, 7.105, -2.204], [1.538, 4.441, -2.204], [-1.538, 4.441, -2.204], [0.0, 1.776, -0.317], [-6.153, 7.105, -0.317], [-4.615, 9.77, -0.317], [0.0, 7.105, -0.317], [-3.077, 7.105, -0.317], [1.538, 4.441, -0.317], [-1.538, 4.441, -0.317], [-4.615, 7.993, 0.307], [-3.077, 5.329, 0.307], [-1.538, 7.993, 0.307], [-1.538, 2.664, 0.307], [0.0, 5.329, 0.307], [0.0, 0.0, 0.307], [1.538, 2.664, 0.307], [-4.615, 7.993, 2.2], [-3.077, 5.329, 2.2], [-1.538, 7.993, 2.2], [-1.538, 2.664, 2.2], [0.0, 5.329, 2.2], [0.0, 0.0, 2.2], [1.538, 2.664, 2.2], [0.0, 1.776, 2.831], [-6.153, 7.105, 2.831], [-4.615, 9.77, 2.831], [0.0, 7.105, 2.831], [-3.077, 7.105, 2.831], [1.538, 4.441, 2.831], [-1.538, 4.441, 2.831], [-0.006, 1.768, 4.716], [-6.154, 7.098, 4.718], [-4.619, 9.757, 4.716], [0.004, 7.114, 4.7], [-3.073, 7.106, 4.711], [1.534, 4.437, 4.706], [-1.532, 4.447, 4.699], [1.532, 0.874, 5.365], [-4.606, 6.219, 5.362], [-3.077, 8.873, 5.37], [-3.071, 3.562, 5.317], [-1.527, 6.226, 5.34], [3.064, 3.538, 5.349], [-0.006, 3.55, 5.348], [-3.062, 3.574, 7.17], [-1.505, 6.241, 7.207], [3.038, 3.523, 7.219], [-0.02, 3.55, 7.221], [-6.178, 8.851, 7.244], [-4.588, 6.223, 7.241], [-3.078, 8.867, 7.253], [-1.575, 2.644, 7.818], [0.033, 5.35, 7.819], [1.481, 2.631, 7.857], [-3.021, 5.35, 7.848], [4.572, 2.643, 7.88], [-1.506, 8.008, 7.886], [-4.618, 7.986, 7.903], [-1.802, 2.501, 9.66], [0.261, 5.491, 9.664], [1.266, 2.554, 9.715], [-2.804, 5.419, 9.719], [4.442, 2.662, 9.749], [-1.393, 8.014, 9.772], [-4.616, 7.983, 9.793], [-0.429, 1.809, 11.555], [-1.115, 6.135, 11.566], [2.817, 2.066, 11.58], [-4.356, 5.85, 11.605], [-2.469, 3.816, 11.63], [-6.263, 7.748, 11.637], [0.92, 4.134, 11.625], [-2.988, 8.14, 11.669], [-0.774, 3.968, 13.823], [2.511, 4.292, 13.835], [0.557, 6.305, 13.856], [1.16, 1.961, 13.851], [-2.703, 5.96, 13.88], [-3.276, 10.298, 13.874], [-1.345, 8.28, 13.895], [-4.622, 7.956, 13.9], [-2.975, 8.119, 16.104], [-4.326, 5.785, 16.116], [2.782, 2.137, 16.076], [-6.248, 7.79, 16.088], [0.848, 4.139, 16.078], [-0.495, 1.812, 16.067], [-1.065, 6.12, 16.109], [-2.418, 3.798, 16.098], [-4.59, 7.952, 18.323], [-1.33, 8.291, 18.367], [1.134, 1.967, 18.276], [-3.26, 10.286, 18.286], [-0.801, 3.968, 18.342], [2.463, 4.305, 18.295], [-2.692, 5.966, 18.38], [0.559, 6.297, 18.369]]}, "structure_relaxed_in_r2scan": {"lattice_angstrom": [[4.615, 2.664, 0.0], [-7.692, 7.993, 0.0], [2.348, 0.02, 35.296]], "species": ["W", "W", "W", "W", "W", "W", "W", "W", "Si", "Si", "W", "W", "W", "W", "W", "W", "Si", "Si", "Si", "Si", "Si", "Si", "Si", "C", "C", "C", "C", "C", "C", "C", "Si", "Si", "Si", "Si", "Si", "Si", "Si", "C", "C", "C", "C", "C", "C", "C", "Si", "Si", "Si", "Si", "Si", "Si", "Si", "C", "C", "C", "C", "C", "C", "C", "Si", "Si", "Si", "Si", "Si", "Si", "Si", "C", "C", "C", "C", "C", "C", "C", "Si", "Si", "Si", "Si", "Si", "Si", "Si", "C", "C", "C", "C", "C", "C", "C", "Si", "Si", "Si", "Si", "Si", "Si", "Si", "C", "C", "C", "C", "C", "C", "C", "Si", "Si", "Si", "Si", "Si", "Si", "Si", "C", "C", "C", "C", "C", "C", "C", "Si", "Si", "Si", "Si", "Si", "Si", "Si", "C", "C", "C", "C", "C", "C", "C", "Si", "Si", "Si", "Si", "Si", "Si", "Si", "W", "W", "W", "W", "W", "W", "W", "W", "W", "W", "W", "W", "W", "W", "W", "W", "W", "W", "W", "W", "W", "W", "W", "W", "W", "W", "W", "W", "W", "W", "W", "W"], "cartesian_positions_angstrom": [[0.413, 2.164, -14.864], [1.708, 4.449, -14.801], [3.703, 2.52, -14.855], [-1.53, 4.116, -14.698], [-5.315, 8.172, -14.749], [-0.163, 6.425, -14.637], [-2.013, 8.468, -14.689], [-3.389, 6.109, -14.651], [-1.298, 1.87, -12.931], [2.136, 2.238, -12.865], [0.142, 3.88, -12.46], [-7.077, 8.172, -12.651], [-3.084, 3.709, -12.446], [-1.708, 6.292, -12.411], [-4.981, 6.033, -12.495], [-3.724, 8.451, -12.598], [0.081, 1.63, -10.459], [3.154, 1.703, -10.387], [-1.537, 4.461, -10.45], [1.628, 4.426, -10.449], [-0.038, 7.126, -10.408], [-3.16, 7.191, -10.379], [-6.236, 7.172, -10.378], [0.022, 3.519, -9.908], [-6.086, 8.906, -9.645], [-3.077, 3.553, -9.824], [-1.576, 6.225, -9.803], [-3.042, 8.894, -9.592], [3.112, 3.525, -9.774], [-4.656, 6.228, -9.763], [0.022, 3.553, -7.949], [3.099, 3.549, -7.892], [-6.125, 8.893, -7.816], [-3.066, 3.568, -7.915], [-1.549, 6.232, -7.897], [-3.062, 8.889, -7.774], [-4.636, 6.229, -7.867], [0.007, 5.333, -7.311], [1.545, 2.693, -7.247], [-1.522, 2.68, -7.297], [-4.603, 7.986, -7.189], [-3.065, 10.68, -7.195], [-3.079, 5.336, -7.271], [-1.521, 7.98, -7.206], [-4.606, 7.989, -5.326], [-3.074, 5.334, -5.363], [-1.524, 7.988, -5.334], [-1.529, 2.675, -5.38], [0.004, 5.328, -5.384], [0.008, 0.014, -5.328], [1.545, 2.684, -5.358], [1.552, 0.905, -4.707], [-4.606, 6.215, -4.702], [-3.064, 8.886, -4.703], [-3.074, 3.554, -4.738], [-1.53, 6.211, -4.722], [3.082, 3.569, -4.714], [0.003, 3.56, -4.726], [1.538, 0.888, -2.831], [-4.615, 6.217, -2.831], [-3.077, 8.882, -2.831], [-3.077, 3.553, -2.831], [-1.538, 6.217, -2.831], [3.077, 3.553, -2.831], [0.0, 3.553, -2.831], [0.0, 1.776, -2.204], [-6.153, 7.105, -2.204], [-4.615, 9.77, -2.204], [0.0, 7.105, -2.204], [-3.077, 7.105, -2.204], [1.538, 4.441, -2.204], [-1.538, 4.441, -2.204], [0.0, 1.776, -0.317], [-6.153, 7.105, -0.317], [-4.615, 9.77, -0.317], [0.0, 7.105, -0.317], [-3.077, 7.105, -0.317], [1.538, 4.441, -0.317], [-1.538, 4.441, -0.317], [-4.615, 7.993, 0.307], [-3.077, 5.329, 0.307], [-1.538, 7.993, 0.307], [-1.538, 2.664, 0.307], [0.0, 5.329, 0.307], [0.0, 0.0, 0.307], [1.538, 2.664, 0.307], [-4.615, 7.993, 2.2], [-3.077, 5.329, 2.2], [-1.538, 7.993, 2.2], [-1.538, 2.664, 2.2], [0.0, 5.329, 2.2], [0.0, 0.0, 2.2], [1.538, 2.664, 2.2], [0.0, 1.776, 2.831], [-6.153, 7.105, 2.831], [-4.615, 9.77, 2.831], [0.0, 7.105, 2.831], [-3.077, 7.105, 2.831], [1.538, 4.441, 2.831], [-1.538, 4.441, 2.831], [-0.004, 1.768, 4.723], [-6.152, 7.099, 4.723], [-4.617, 9.758, 4.723], [0.005, 7.113, 4.709], [-3.071, 7.107, 4.718], [1.537, 4.44, 4.715], [-1.531, 4.446, 4.708], [1.533, 0.876, 5.358], [-4.605, 6.22, 5.356], [-3.074, 8.877, 5.362], [-3.071, 3.563, 5.32], [-1.526, 6.225, 5.338], [3.067, 3.539, 5.348], [-0.004, 3.55, 5.347], [-3.06, 3.572, 7.189], [-1.502, 6.24, 7.22], [3.045, 3.525, 7.233], [-0.015, 3.545, 7.236], [-6.178, 8.858, 7.25], [-4.585, 6.228, 7.248], [-3.077, 8.873, 7.257], [-1.571, 2.648, 7.828], [0.034, 5.346, 7.822], [1.492, 2.635, 7.868], [-3.021, 5.348, 7.843], [4.579, 2.645, 7.883], [-1.506, 8.01, 7.868], [-4.621, 7.993, 7.886], [-1.806, 2.528, 9.682], [0.263, 5.488, 9.68], [1.285, 2.58, 9.742], [-2.832, 5.406, 9.722], [4.469, 2.643, 9.766], [-1.417, 8.014, 9.755], [-4.625, 7.987, 9.776], [-0.429, 1.861, 11.572], [-1.139, 6.135, 11.571], [2.827, 2.148, 11.607], [-4.386, 5.843, 11.595], [-2.489, 3.839, 11.663], [-6.244, 7.819, 11.626], [0.908, 4.159, 11.659], [-3.004, 8.173, 11.618], [-0.792, 4.0, 13.812], [2.5, 4.324, 13.846], [0.542, 6.335, 13.85], [1.157, 1.989, 13.851], [-2.724, 6.007, 13.857], [-3.268, 10.327, 13.856], [-1.361, 8.319, 13.86], [-4.619, 7.992, 13.868], [-2.983, 8.15, 16.082], [-4.335, 5.817, 16.084], [2.776, 2.172, 16.065], [-6.252, 7.823, 16.072], [0.846, 4.176, 16.073], [-0.498, 1.848, 16.06], [-1.072, 6.149, 16.085], [-2.427, 3.838, 16.087], [-4.613, 7.979, 18.287], [-1.336, 8.305, 18.337], [1.124, 2.02, 18.27], [-3.283, 10.324, 18.266], [-0.79, 3.999, 18.341], [2.458, 4.349, 18.29], [-2.691, 5.983, 18.372], [0.567, 6.321, 18.357]]}}, {"contact_face": "(211)", "contact_strains_percent": [3.0, -2.9], "area_angstrom2": 24.6, "formula": "C24Si29W20", "electron_barrier_eV": 1.4, "hole_barrier_eV": 1.51, "interface_energy_J_per_m2": 2.51, "rough_electron_barrier_at_the_opposite_face_eV": 1.12, "k_mesh": [6, 6, 1], "largest_force_eV_per_angstrom": 0.116, "relaxation_settled": true, "thickest_mixed_layer_angstrom": 0.0, "contact_atoms": 20, "contact_atoms_over_3.6_angstrom_from_the_semiconductors": 12, "structure_from_the_learned_potential": {"lattice_angstrom": [[4.615, 2.664, 0.0], [-4.615, 2.664, 0.0], [-1.838, -0.714, 36.497]], "species": ["W", "W", "W", "W", "W", "W", "Si", "Si", "Si", "Si", "Si", "C", "C", "C", "Si", "Si", "Si", "C", "C", "C", "Si", "Si", "Si", "C", "C", "C", "Si", "Si", "Si", "C", "C", "C", "Si", "Si", "Si", "C", "C", "C", "Si", "Si", "Si", "C", "C", "C", "Si", "Si", "Si", "C", "C", "C", "Si", "Si", "Si", "C", "C", "C", "Si", "Si", "Si", "W", "W", "W", "W", "W", "W", "W", "W", "W", "W", "W", "W", "W", "W"], "cartesian_positions_angstrom": [[2.763, 1.961, -16.08], [0.433, 3.306, -16.053], [-3.791, 3.096, -14.801], [-1.497, 1.742, -14.799], [1.242, 2.837, -13.602], [-1.097, 4.191, -13.356], [-2.853, 2.451, -12.574], [-0.469, 1.246, -12.573], [-1.528, 4.437, -10.566], [-3.06, 1.793, -10.319], [-0.004, 1.757, -10.317], [-0.005, 3.557, -9.805], [1.564, 0.914, -9.754], [3.068, 3.521, -9.754], [-0.007, 3.558, -7.884], [1.549, 0.9, -7.866], [3.073, 3.54, -7.866], [-4.61, 2.665, -7.257], [-1.535, 2.662, -7.257], [1.53, 2.671, -7.246], [-1.535, 2.664, -5.353], [0.003, -0.0, -5.353], [1.536, 2.667, -5.35], [1.54, 0.888, -4.723], [3.078, 3.552, -4.723], [-0.001, 3.554, -4.72], [1.538, 0.888, -2.831], [3.077, 3.553, -2.831], [0.0, 3.553, -2.831], [0.0, 1.776, -2.204], [1.538, 4.441, -2.204], [-1.538, 4.441, -2.204], [0.0, 1.776, -0.317], [1.538, 4.441, -0.317], [-1.538, 4.441, -0.317], [-1.538, 2.664, 0.307], [0.0, 0.0, 0.307], [1.538, 2.664, 0.307], [-1.538, 2.664, 2.2], [0.0, 0.0, 2.2], [1.538, 2.664, 2.2], [0.0, 1.776, 2.831], [1.538, 4.441, 2.831], [-1.538, 4.441, 2.831], [0.003, 1.773, 4.722], [1.535, 4.434, 4.717], [-1.537, 4.443, 4.717], [1.553, 0.876, 5.344], [3.074, 3.561, 5.352], [-0.011, 3.548, 5.352], [-3.058, 3.539, 7.23], [-1.545, 0.9, 7.246], [-0.016, 3.55, 7.247], [1.532, 2.662, 7.795], [-0.003, 0.003, 7.798], [-1.534, 2.66, 7.974], [1.282, 2.413, 9.625], [0.092, 0.352, 9.626], [-1.175, 2.456, 9.939], [0.51, 4.073, 11.428], [2.882, 2.852, 11.428], [-1.43, 2.604, 12.621], [0.91, 1.252, 12.664], [1.295, 3.678, 13.983], [3.616, 2.37, 13.984], [-0.634, 2.144, 15.236], [-2.94, 3.474, 15.222], [2.053, 3.258, 16.542], [-0.256, 4.588, 16.542], [0.138, 1.699, 17.842], [-2.169, 3.03, 17.832], [2.826, 2.807, 19.136], [0.524, 4.148, 19.136]]}, "structure_relaxed_in_r2scan": {"lattice_angstrom": [[4.615, 2.664, 0.0], [-4.615, 2.664, 0.0], [-1.825, -0.71, 36.508]], "species": ["W", "W", "W", "W", "W", "W", "Si", "Si", "Si", "Si", "Si", "C", "C", "C", "Si", "Si", "Si", "C", "C", "C", "Si", "Si", "Si", "C", "C", "C", "Si", "Si", "Si", "C", "C", "C", "Si", "Si", "Si", "C", "C", "C", "Si", "Si", "Si", "C", "C", "C", "Si", "Si", "Si", "C", "C", "C", "Si", "Si", "Si", "C", "C", "C", "Si", "Si", "Si", "W", "W", "W", "W", "W", "W", "W", "W", "W", "W", "W", "W", "W", "W"], "cartesian_positions_angstrom": [[2.747, 1.957, -16.094], [0.424, 3.3, -16.09], [-3.816, 3.093, -14.808], [-1.513, 1.744, -14.804], [1.219, 2.842, -13.617], [-1.114, 4.195, -13.35], [-2.834, 2.422, -12.571], [-0.438, 1.223, -12.57], [-1.522, 4.436, -10.555], [-3.057, 1.795, -10.321], [0.002, 1.758, -10.322], [0.003, 3.556, -9.8], [1.564, 0.915, -9.742], [3.072, 3.528, -9.744], [-0.003, 3.558, -7.884], [1.55, 0.906, -7.862], [3.072, 3.541, -7.863], [-4.609, 2.667, -7.251], [-1.535, 2.664, -7.251], [1.531, 2.674, -7.232], [-1.535, 2.666, -5.354], [0.001, 0.0, -5.354], [1.536, 2.668, -5.346], [1.539, 0.888, -4.721], [3.078, 3.554, -4.721], [-0.001, 3.555, -4.717], [1.538, 0.888, -2.831], [3.077, 3.553, -2.831], [0.0, 3.553, -2.831], [0.0, 1.776, -2.204], [1.538, 4.441, -2.204], [-1.538, 4.441, -2.204], [0.0, 1.776, -0.317], [1.538, 4.441, -0.317], [-1.538, 4.441, -0.317], [-1.538, 2.664, 0.307], [0.0, 0.0, 0.307], [1.538, 2.664, 0.307], [-1.538, 2.664, 2.2], [0.0, 0.0, 2.2], [1.538, 2.664, 2.2], [0.0, 1.776, 2.831], [1.538, 4.441, 2.831], [-1.538, 4.441, 2.831], [-0.001, 1.776, 4.725], [1.534, 4.438, 4.72], [-1.539, 4.445, 4.719], [1.55, 0.88, 5.341], [3.071, 3.563, 5.348], [-0.013, 3.55, 5.348], [-3.057, 3.54, 7.23], [-1.546, 0.9, 7.244], [-0.014, 3.553, 7.244], [1.532, 2.661, 7.796], [-0.001, 0.007, 7.798], [-1.533, 2.661, 7.972], [1.285, 2.436, 9.628], [0.075, 0.329, 9.632], [-1.151, 2.433, 9.936], [0.5, 4.052, 11.435], [2.89, 2.852, 11.437], [-1.42, 2.59, 12.613], [0.918, 1.237, 12.658], [1.291, 3.68, 13.978], [3.611, 2.373, 13.974], [-0.632, 2.15, 15.229], [-2.938, 3.475, 15.217], [2.054, 3.265, 16.551], [-0.252, 4.597, 16.544], [0.143, 1.706, 17.836], [-2.167, 3.033, 17.828], [2.824, 2.816, 19.138], [0.515, 4.154, 19.138]]}}, {"contact_face": "(110)", "contact_strains_percent": [-0.9, -2.9], "area_angstrom2": 41.0, "formula": "C40Si45W35", "electron_barrier_eV": 1.64, "hole_barrier_eV": 1.26, "interface_energy_J_per_m2": 2.67, "rough_electron_barrier_at_the_opposite_face_eV": 1.51, "k_mesh": [6, 4, 1], "largest_force_eV_per_angstrom": 0.195, "relaxation_settled": true, "thickest_mixed_layer_angstrom": 0.2, "contact_atoms": 35, "contact_atoms_over_3.6_angstrom_from_the_semiconductors": 20, "structure_from_the_learned_potential": {"lattice_angstrom": [[4.615, 2.664, 0.0], [-6.153, 5.329, 0.0], [-0.226, -2.579, 35.879]], "species": ["W", "W", "W", "W", "W", "W", "W", "W", "W", "W", "W", "W", "Si", "Si", "Si", "Si", "Si", "C", "C", "C", "C", "C", "Si", "Si", "Si", "Si", "Si", "C", "C", "C", "C", "C", "Si", "Si", "Si", "Si", "Si", "C", "C", "C", "C", "C", "Si", "Si", "Si", "Si", "Si", "C", "C", "C", "C", "C", "Si", "Si", "Si", "Si", "Si", "C", "C", "C", "C", "C", "Si", "Si", "Si", "Si", "Si", "C", "C", "C", "C", "C", "Si", "Si", "Si", "Si", "Si", "C", "C", "C", "C", "C", "Si", "Si", "Si", "Si", "Si", "C", "C", "C", "C", "C", "Si", "Si", "Si", "Si", "W", "W", "W", "W", "W", "Si", "W", "W", "W", "W", "W", "W", "W", "W", "W", "W", "W", "W", "W", "W", "W", "W", "W", "W"], "cartesian_positions_angstrom": [[-1.575, 7.461, -15.13], [2.526, 3.933, -15.119], [0.216, 2.604, -15.112], [-3.873, 6.149, -15.118], [-1.829, 4.374, -15.082], [0.465, 5.69, -15.084], [0.1, 1.049, -12.902], [-4.018, 4.61, -12.902], [2.412, 2.374, -12.888], [-1.974, 2.794, -12.861], [0.357, 4.13, -12.819], [-1.706, 5.963, -12.752], [-1.546, 4.4, -10.46], [3.038, 1.793, -10.42], [-4.617, 4.468, -10.407], [-0.001, 1.766, -10.416], [1.582, 4.452, -10.417], [-1.553, 6.211, -9.835], [0.012, 3.556, -9.796], [-3.077, 3.557, -9.748], [3.081, 3.554, -9.718], [1.531, 0.891, -9.71], [-1.545, 6.213, -7.906], [0.008, 3.558, -7.89], [-3.072, 3.558, -7.871], [3.077, 3.552, -7.857], [1.534, 0.892, -7.854], [-0.004, 5.334, -7.265], [-1.54, 7.982, -7.246], [-3.072, 5.333, -7.246], [-1.531, 2.671, -7.247], [1.533, 2.67, -7.235], [-3.072, 5.331, -5.354], [-1.534, 2.668, -5.354], [-0.001, 5.331, -5.361], [0.001, -0.006, -5.354], [1.536, 2.668, -5.349], [1.539, 0.888, -4.719], [-3.077, 3.553, -4.722], [-1.536, 6.215, -4.716], [3.078, 3.553, -4.719], [-0.0, 3.557, -4.716], [1.538, 0.888, -2.831], [-3.077, 3.553, -2.831], [-1.538, 6.217, -2.831], [3.077, 3.553, -2.831], [0.0, 3.553, -2.831], [0.0, 1.776, -2.204], [-4.615, 4.441, -2.204], [-3.077, 7.105, -2.204], [1.538, 4.441, -2.204], [-1.538, 4.441, -2.204], [0.0, 1.776, -0.317], [-4.615, 4.441, -0.317], [-3.077, 7.105, -0.317], [1.538, 4.441, -0.317], [-1.538, 4.441, -0.317], [-3.077, 5.329, 0.307], [-1.538, 2.664, 0.307], [0.0, 5.329, 0.307], [0.0, 0.0, 0.307], [1.538, 2.664, 0.307], [-3.077, 5.329, 2.2], [-1.538, 2.664, 2.2], [0.0, 5.329, 2.2], [0.0, 0.0, 2.2], [1.538, 2.664, 2.2], [0.0, 1.776, 2.831], [-4.615, 4.441, 2.831], [-3.077, 7.105, 2.831], [1.538, 4.441, 2.831], [-1.538, 4.441, 2.831], [0.003, 1.766, 4.713], [-4.629, 4.443, 4.727], [-3.072, 7.106, 4.731], [1.545, 4.437, 4.712], [-1.54, 4.444, 4.721], [1.543, 0.894, 5.344], [-3.083, 3.548, 5.345], [-1.541, 6.201, 5.373], [3.075, 3.564, 5.346], [0.005, 3.546, 5.333], [0.023, 3.542, 7.199], [-3.088, 3.555, 7.217], [1.475, 0.86, 7.251], [3.141, 3.53, 7.256], [-1.56, 6.266, 7.303], [-0.002, -0.001, 7.827], [1.568, 2.671, 7.841], [-1.53, 2.698, 7.842], [-3.12, 5.313, 7.858], [0.007, 5.29, 7.857], [-1.52, 2.928, 9.689], [1.798, 2.711, 9.691], [0.01, 5.059, 9.704], [-3.38, 5.261, 9.702], [-1.756, 4.918, 11.631], [0.202, 3.071, 11.64], [2.517, 4.38, 11.672], [2.303, 1.338, 11.677], [-4.079, 3.627, 11.685], [-0.009, 0.011, 11.829], [-1.928, 3.333, 13.953], [0.373, 4.672, 13.954], [-1.663, 6.448, 13.947], [2.42, 2.89, 13.959], [0.11, 1.56, 13.953], [-3.974, 5.118, 13.961], [-0.009, 0.01, 16.225], [-4.108, 3.56, 16.222], [-2.06, 1.787, 16.224], [2.3, 1.341, 16.227], [-1.802, 4.892, 16.218], [0.248, 3.119, 16.22], [-1.671, 6.451, 18.495], [0.381, 4.674, 18.496], [2.424, 2.899, 18.502], [-3.983, 5.121, 18.494], [-1.927, 3.341, 18.504], [0.117, 1.568, 18.5]]}, "structure_relaxed_in_r2scan": {"lattice_angstrom": [[4.615, 2.664, 0.0], [-6.153, 5.329, 0.0], [-0.2, -2.749, 35.856]], "species": ["W", "W", "W", "W", "W", "W", "W", "W", "W", "W", "W", "W", "Si", "Si", "Si", "Si", "Si", "C", "C", "C", "C", "C", "Si", "Si", "Si", "Si", "Si", "C", "C", "C", "C", "C", "Si", "Si", "Si", "Si", "Si", "C", "C", "C", "C", "C", "Si", "Si", "Si", "Si", "Si", "C", "C", "C", "C", "C", "Si", "Si", "Si", "Si", "Si", "C", "C", "C", "C", "C", "Si", "Si", "Si", "Si", "Si", "C", "C", "C", "C", "C", "Si", "Si", "Si", "Si", "Si", "C", "C", "C", "C", "C", "Si", "Si", "Si", "Si", "Si", "C", "C", "C", "C", "C", "Si", "Si", "Si", "Si", "W", "W", "W", "W", "W", "Si", "W", "W", "W", "W", "W", "W", "W", "W", "W", "W", "W", "W", "W", "W", "W", "W", "W", "W"], "cartesian_positions_angstrom": [[-1.621, 7.625, -15.121], [2.478, 4.102, -15.121], [0.17, 2.774, -15.121], [-3.912, 6.318, -15.112], [-1.875, 4.546, -15.086], [0.42, 5.859, -15.066], [0.054, 1.22, -12.927], [-4.056, 4.789, -12.887], [2.374, 2.548, -12.869], [-2.035, 2.955, -12.842], [0.291, 4.282, -12.851], [-1.74, 6.137, -12.68], [-1.526, 4.376, -10.457], [3.026, 1.76, -10.406], [-4.594, 4.452, -10.411], [0.008, 1.734, -10.419], [1.557, 4.414, -10.422], [-1.544, 6.188, -9.851], [0.009, 3.524, -9.763], [-3.07, 3.526, -9.755], [3.075, 3.532, -9.731], [1.536, 0.868, -9.696], [-1.541, 6.196, -7.899], [0.008, 3.537, -7.874], [-3.064, 3.535, -7.872], [3.073, 3.533, -7.859], [1.539, 0.873, -7.845], [-0.0, 5.319, -7.263], [-1.54, 7.966, -7.249], [-3.066, 5.312, -7.245], [-1.53, 2.65, -7.24], [1.537, 2.651, -7.225], [-3.07, 5.32, -5.352], [-1.534, 2.656, -5.35], [-0.001, 5.323, -5.358], [-0.0, -0.016, -5.353], [1.537, 2.658, -5.344], [1.54, 0.878, -4.721], [-3.076, 3.544, -4.722], [-1.536, 6.208, -4.716], [3.08, 3.545, -4.717], [-0.0, 3.55, -4.717], [1.538, 0.888, -2.831], [-3.077, 3.553, -2.831], [-1.538, 6.217, -2.831], [3.077, 3.553, -2.831], [0.0, 3.553, -2.831], [0.0, 1.776, -2.204], [-4.615, 4.441, -2.204], [-3.077, 7.105, -2.204], [1.538, 4.441, -2.204], [-1.538, 4.441, -2.204], [0.0, 1.776, -0.317], [-4.615, 4.441, -0.317], [-3.077, 7.105, -0.317], [1.538, 4.441, -0.317], [-1.538, 4.441, -0.317], [-3.077, 5.329, 0.307], [-1.538, 2.664, 0.307], [0.0, 5.329, 0.307], [0.0, 0.0, 0.307], [1.538, 2.664, 0.307], [-3.077, 5.329, 2.2], [-1.538, 2.664, 2.2], [0.0, 5.329, 2.2], [0.0, 0.0, 2.2], [1.538, 2.664, 2.2], [0.0, 1.776, 2.831], [-4.615, 4.441, 2.831], [-3.077, 7.105, 2.831], [1.538, 4.441, 2.831], [-1.538, 4.441, 2.831], [0.006, 1.768, 4.713], [-4.626, 4.446, 4.729], [-3.073, 7.107, 4.729], [1.547, 4.44, 4.711], [-1.539, 4.445, 4.72], [1.546, 0.898, 5.349], [-3.082, 3.55, 5.345], [-1.542, 6.203, 5.37], [3.076, 3.566, 5.343], [0.009, 3.548, 5.324], [0.029, 3.548, 7.186], [-3.084, 3.558, 7.218], [1.485, 0.867, 7.256], [3.141, 3.532, 7.246], [-1.561, 6.269, 7.293], [0.001, 0.006, 7.845], [1.57, 2.683, 7.849], [-1.52, 2.702, 7.826], [-3.117, 5.312, 7.871], [0.005, 5.291, 7.847], [-1.427, 2.87, 9.658], [1.783, 2.747, 9.695], [-0.072, 5.094, 9.682], [-3.368, 5.235, 9.709], [-1.761, 4.942, 11.645], [0.182, 3.07, 11.647], [2.512, 4.397, 11.651], [2.285, 1.335, 11.672], [-4.102, 3.616, 11.669], [-0.026, 0.007, 11.852], [-1.949, 3.326, 13.931], [0.362, 4.683, 13.937], [-1.686, 6.443, 13.957], [2.424, 2.886, 13.918], [0.099, 1.57, 13.956], [-4.012, 5.126, 13.924], [-0.026, 0.01, 16.21], [-4.123, 3.559, 16.209], [-2.077, 1.788, 16.21], [2.282, 1.343, 16.22], [-1.826, 4.895, 16.195], [0.236, 3.118, 16.196], [-1.685, 6.449, 18.473], [0.357, 4.676, 18.469], [2.402, 2.901, 18.477], [-3.997, 5.12, 18.47], [-1.942, 3.338, 18.475], [0.1, 1.567, 18.472]]}}], "notes_on_the_results": {"notes": ["the search could add or remove atoms at the chemical potentials given, as if from a reservoir, and the interface energy includes what that gained; had the two crystals been their only source, with pure elements left over, the same cells would give 2.92 J/m², or less if those elements reacted in turn"]}, "run_times": ["structure search with the learned potential PET-MAD, 4 runs (73 to 167 atoms): 539 to 1,203 s each on 16 vCPUs (AMD EPYC).", "r²SCAN relaxation in our DFT code, 3 runs (73 to 167 atoms): 56 to 1,050 s each on 16 vCPUs (AMD EPYC).", "r²SCAN single point in our DFT code (167 atoms): 1,041 s on 16 vCPUs (AMD EPYC).", "r²SCAN single point in our DFT code, 2 runs (73 to 120 atoms): 43 to 130 s each on 16 vCPUs (AMD EPYC)."]}